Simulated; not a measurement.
{"formula": "ReO3F", "space_group": "P2/c", "property": "dielectric response", "method": {"name": "r²SCAN perturbation theory for the field, and r²SCAN+rVV10 finite displacements for the vibrations, at 0 K", "program": "dft", "known_error": "In our tests against measurements, in r²SCAN, electronic permittivities under 5, in transition metals' compounds, were typically 10% off (4 crystals), and static ones under 20 were 4% off (85, mostly measured at room temperature)."}, "notes": ["The indices and the reflectance, at normal incidence, hold well below the gap and above the vibrations, and the polarisability is by Clausius and Mossotti's relation. A single permittivity is a mean over directions, and the single index and the reflectance follow from the mean electronic permittivity. The principal indices are listed lowest first, and the birefringence is their spread.", "Tensors have x along a and y in the plane of a and b, and a Born tensor is that of the atom at its site's listed position, with a row for each direction of the field. An element's sites are numbered in the structure's order.", "The listed frequencies are harmonic, at Γ and transverse, with each degenerate set given once. Stability away from Γ wasn't calculated.", "The values leave out spin–orbit coupling.", "The remaining notes are on the crystal's structure and ground state.", "The gap in r²SCAN+rVV10 is typically 20 to 30% too narrow, by our tests."], "values": {"static_permittivity": 6.79, "electronic_permittivity": 3.37, "ionic_permittivity": 3.42, "refractive_index": 1.84, "principal_refractive_indices": [1.77, 1.785, 1.947], "birefringence": 0.177, "reflectance_below_the_gap": 0.087, "electronic_polarisability_Å3_per_formula_unit": 7.12, "static_permittivity_tensor": [[12.1, 0, 0.02], [0, 4.11, 0], [0.02, 0, 4.13]], "electronic_permittivity_tensor": [[3.79, 0, 0.01], [0, 3.13, 0], [0.01, 0, 3.19]], "born_charges_e": [{"site": "Re1", "mean": 4.73, "tensor": [[6.01, 0, 2.19], [0, 3.98, 0], [0.44, 0, 4.19]]}, {"site": "Re2", "mean": 4.72, "tensor": [[6.03, 1.78, -1.06], [0.46, 4.06, -0.32], [-0.21, -0.07, 4.08]]}, {"site": "O1", "mean": -1.77, "tensor": [[-2.51, 0, 2.3], [0, -0.75, 0], [1.68, 0, -2.05]]}, {"site": "O2", "mean": -0.92, "tensor": [[-0.98, -0.43, 0.26], [-0.65, -0.91, 0.56], [0.45, 0.45, -0.89]]}, {"site": "O3", "mean": -1.78, "tensor": [[-2.55, -2.0, -1.16], [-1.39, -1.65, -0.44], [-0.84, -0.57, -1.13]]}, {"site": "O4", "mean": -0.93, "tensor": [[-0.98, 0.43, 0.21], [0.65, -1.35, -0.14], [0.33, -0.4, -0.44]]}, {"site": "O5", "mean": -0.94, "tensor": [[-0.99, 0.02, -0.48], [-0.04, -0.45, 0.19], [-0.79, 0.28, -1.37]]}, {"site": "F1", "mean": -1.08, "tensor": [[-1.5, 0, 0.77], [0, -0.94, 0], [0.46, 0, -0.81]]}, {"site": "F2", "mean": -1.09, "tensor": [[-1.52, -0.7, -0.4], [-0.39, -0.84, 0.12], [-0.23, 0.07, -0.91]]}], "infrared_active_frequencies_cm-1": [56, 74, 83, 101, 149, 160, 161, 172, 178, 182, 183, 206, 208, 248, 265, 266, 279, 281, 291, 340, 343, 380, 389, 390, 396, 398, 404, 414, 416, 421, 600, 606, 617, 618, 787, 795, 1018, 1021, 1023, 1051, 1055, 1060], "permittivity_that_each_adds": [0.0, 0.0, 0.0, 0.01, 0.39, 0.24, 0.01, 0.0, 0.17, 0.69, 0.0, 0.02, 0.01, 0.0, 0.05, 0.03, 0.01, 0.01, 0.79, 0.0, 0.01, 0.0, 0.0, 0.01, 0.01, 0.01, 0.02, 0.02, 0.07, 0.06, 0.42, 0.0, 0.01, 0.01, 0.14, 0.11, 0.03, 0.02, 0.02, 0.01, 0.01, 0.0], "other_optical_frequencies_cm-1": [36, 37, 45, 63, 79, 85, 116, 147, 156, 158, 176, 178, 185, 195, 217, 218, 239, 274, 280, 282, 286, 296, 339, 339, 383, 394, 398, 401, 401, 402, 412, 421, 432, 601, 607, 620, 620, 790, 826, 1018, 1025, 1025, 1052, 1059, 1061], "highest_polar_longitudinal_frequency_cm-1": 1065}, "structure": {"cell": {"a": 6.741, "b": 5.906, "c": 10.182, "beta": 90.05}, "sites": [["Re", "2e", 0, 0.0553, 0.25], ["Re", "4g", 0.3344, 0.2834, 0.8644], ["O", "2f", 0.5, 0.5507, 0.25], ["O", "4g", 0.1494, 0.2298, 0.1652], ["O", "4g", 0.1655, 0.032, 0.8908], ["O", "4g", 0.1881, 0.4993, 0.9107], ["O", "4g", 0.485, 0.2412, 0.9937], ["F", "2f", 0.5, 0.9553, 0.25], ["F", "4g", 0.1669, 0.234, 0.6877]], "relaxed_in": "r²SCAN+rVV10", "starting_structure": "a calculated one from the Materials Project"}, "ground_state": {"method": "r²SCAN+rVV10", "program": "dft", "energy_above_hull_meV_per_atom": 0, "magnetic_order": "none"}, "notes_on_the_results": {"notes": ["Of the 3.42 that the ions add to the mean permittivity, 0.79 comes from the vibration at 291 cm⁻¹ (kinetic energy 53% O, 37% F and 10% Re), 0.69 from that at 182 cm⁻¹ (65% O, 22% Re and 13% F) and 0.42 from that at 600 cm⁻¹ (97% O). The lowest vibration that adds 0.1 or more is at 149 cm⁻¹ (47% O, 42% F and 11% Re), and adds 0.39. The polar vibrations' mean frequency, weighted by what each adds and taken over inverse squares, is 224 cm⁻¹.", "The lowest optical vibration's kinetic energy is 74% Re and 16% O, and the highest one's 94% O.", "The structure's symmetry forbids piezoelectricity."]}, "run_times": {"this_property": ["r²SCAN+rVV10 finite-difference Γ-point phonons with their ground state (30 atoms, 24 k-points): 6.1 min on 16 vCPUs (Intel Xeon).", "r²SCAN DFPT permittivity and Born charges with their ground state (30 atoms, 24 k-points, further k-points of its own for the field's response): 20 s on 16 vCPUs (AMD EPYC).", "Together these used 1.7 vCPU-hours."]}}